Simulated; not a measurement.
{"formula": "BaBi2O6", "space_group": "P-31m", "property": "self-trapping of a carrier as a small polaron", "of": {"carrier": "electron"}, "method": {"name": "r²SCAN supercell at one k-point, searched from several distortions in PBEsol, with the carrier's self-interaction avoided by taking its energy from an orbital of the distorted, neutral cell and its forces from a run with a twentieth of it, and corrected for the cell's size", "program": "VASP 6.6.1, with our DFT code for the permittivities, and pydefect 0.10.1 for the correction", "known_error": "In 34 cases in oxides and halides, of which only three were free holes, it agreed with measurement on whether a carrier traps itself."}, "notes": ["A starting distortion around a single atom was calculated for Bi, and for no other element.", "The values leave out spin–orbit coupling.", "The remaining notes are on the crystal's structure and ground state.", "The gap in r²SCAN is typically 20 to 30% too narrow, by our tests."], "caution": "The crystal's structure or ground state is in some doubt; see the notes after the results.", "values": {"trapping_energy_eV": 0.0}, "structure": {"cell": {"a": 5.606, "c": 5.779}, "sites": [["Ba", "1a", 0, 0, 0], ["Bi", "2d", "1/3", "2/3", 0.5], ["O", "6k", 0.3805, 0, 0.295]], "relaxed_in": "r²SCAN", "starting_structure": "a calculated one, made by putting other elements into a structure from the Materials Project or the Crystallography Open Database and relaxing it with the learned potential PET-OMat"}, "ground_state": {"method": "r²SCAN", "program": "our DFT code", "energy_above_hull_meV_per_atom": 0, "magnetic_order": "none"}, "notes_on_the_results": {"notes": ["The supercell has 54 atoms, and its images lie 9.7 Å apart. In that cell, at one mean-value k-point, away from Γ, VASP relaxed two starting distortions with PBEsol, and then with r²SCAN the lowest that stayed localised. In r²SCAN, at that k-point, the undistorted cell's lowest empty orbital is 69% on O and 29% on Bi, counting only what lies within spheres about the atoms, which would miss much of it if it is s-like. The electron's level is the energy of the lowest empty orbital of the distorted, neutral cell.", "A localised electron is only metastable, and costs 0.10 eV more than a free one at the conduction-band bottom. So the trapping energy is given as 0. Its level lies 0.70 eV below that edge, and the distortion costs 0.80 eV.", "21% of its orbital is on one Bi, with 57% in all on six O nearby. The Bi's 6 bonds to O, of 2.12 Å, lengthen by 0.09 Å.", "These energies already include pydefect's correction for the cell's small size, mostly for the ions' polarisation beyond it. It lowers the electron's energy by 0.31 eV and deepens its level by 0.63 eV, but those parts depend on the supercell, and only the totals belong to the crystal. The correction uses a high-frequency permittivity of 3.2 to 4.3 by axis, and a static permittivity of 8.3 to 13.0 by axis.", "The remaining notes are on the crystal's structure and ground state.", "Learned potentials relaxed some other structures of this formula and put them higher, and DFT didn't calculate them, so one may still be lower."]}, "run_times": {"this_property": ["Our DFT code, r²SCAN DFPT Γ-point phonons, permittivity and Born charges with their ground state (9 atoms, 5×5×5 k-mesh, further k-points of its own for the field's response): 27 s on 16 vCPUs (AMD EPYC).", "pydefect, finite-size charge corrections, 3 runs: 3 to 4 s each on 4 vCPUs, summing to 10 s."]}}